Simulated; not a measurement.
{"formula": "Rb2Au2SeS", "space_group": "Amm2", "property": "Mössbauer parameters", "of": {"nucleus": "197Au"}, "method": {"name": "r²SCAN+rVV10", "program": "dft", "known_error": "Those of linear gold(I) were 11 to 38% too small, and those of square-planar gold(III) up to 1.9 mm/s off, most of all where the measured one is near zero."}, "notes": ["Spin–orbit coupling is left out, which can move the gradients at and beside Au. In our tests it moved some heavy elements' by next to nothing, and Bi's in Bi₂Se₃ by over half.", "The line was fitted to shifts from −1.47 to +2.45 mm/s, so one outside that range may be further off.", "The remaining notes are on the crystal's structure and ground state.", "The gap in r²SCAN+rVV10 is typically 20 to 30% too narrow, by our tests.", "With spin–orbit coupling a gap in r²SCAN+rVV10 is usually too narrow, so it needn't be nearer the real one than the gap without."], "values": {"sites": {"Au": {"isomer_shift_mm_per_s": null, "quadrupole_splitting_mm_per_s": -5.5, "Vzz_1e21_V_per_m2": -51.8, "asymmetry": 0.09, "Vzz_axis": "along its bonds to S and Se"}}}, "structure": {"cell": {"a": 6.601, "b": 6.64, "c": 8.231}, "sites": [["Rb", "2a", 0, 0, 0], ["Rb", "2b", 0.5, 0, 0.2557], ["Au", "4c", 0.2567, 0, 0.6341], ["Se", "2a", 0, 0, 0.4219], ["S", "2b", 0.5, 0, 0.8374]], "relaxed_in": "r²SCAN+rVV10", "starting_structure": "a calculated one from the Open Quantum Materials Database"}, "ground_state": {"method": "r²SCAN+rVV10", "program": "dft", "energy_above_hull_meV_per_atom": 2, "magnetic_order": "none"}, "notes_on_the_results": {"notes": ["The parameters are for atoms at rest. Velocities are for the γ ray of 77.3 keV. The splitting has the sign of eQVzz, for the ground level's tabulated quadrupole moment Q of +547 mb (Stone, IAEA, INDC(NDS)-0833, 2021).", "At Au the isomer shift comes out as +3.06 mm/s.", "By Löwdin's projections in the DFT code, Au's d orbitals hold 9.72 electrons, and dxy + dx²−y² − (dxz + dyz)/2 − dz² is +0.24, with z along the axis of Vzz. These counts move charge from anions to cations, so they compare only between sites with like neighbours, and to about 0.03 electron. A positive imbalance makes Vzz more positive, but uneven p orbitals, which aren't counted, often outweigh it.", "The isomer shift is against a source in Pt, from the density at the nucleus by a straight line that is fitted to the measured shifts of 12 sites. It misses those by nearly a fifth of their range, so the shift isn't given as a value."]}, "run_times": {"this_property": ["r²SCAN+rVV10 single point with electric field gradients (6 atoms, 192 k-points): 8 s on 4 vCPUs (AMD EPYC).", "r²SCAN+rVV10 single point (6 atoms, 192 k-points): 34 s on 4 vCPUs (Intel Xeon).", "Together these used 2.8 vCPU-minutes."]}}